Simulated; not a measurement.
{"formula": "Cd3ZnS4", "space_group": "P-43m", "property": "band gap under pressure", "method": {"name": "r²SCAN, from cells of slightly less and more volume with the shape and atoms relaxed, at 0 K", "program": "dft", "known_error": "In our tests of r²SCAN on nine mostly stiff crystals without moments, the gap's dE/d ln V was on average 1.0 eV from the measured one and its dE/dP 7 meV per GPa, though a soft crystal's error per GPa can be many times that."}, "notes": ["The remaining notes are on the crystal's structure and ground state.", "The gap in r²SCAN is typically 20 to 30% too narrow, by our tests."], "values": {"gap_slope_with_pressure_meV_per_GPa": 42.5, "gap_slope_with_log_volume_eV": -2.74, "least_direct_gap_slope_with_log_volume_eV": -2.74, "hydrostatic_bulk_modulus_GPa": 64.5}, "structure": {"cell": {"a": 5.753}, "sites": [["Cd", "3c", 0, 0.5, 0.5], ["Zn", "1a", 0, 0, 0], ["S", "4e", 0.2365, 0.2365, 0.2365]], "relaxed_in": "r²SCAN", "starting_structure": "a calculated one from the Materials Project"}, "ground_state": {"method": "r²SCAN", "program": "dft", "energy_above_hull_meV_per_atom": 13, "band_gap_eV": 1.74, "magnetic_order": "none"}, "notes_on_the_results": {"notes": ["With 2% less and more volume (steps of 0.02 in ln V), and the shape and atoms relaxed, the pressure changes by +1.35 and −1.23 GPa, which is a bulk modulus of 64.5 GPa.", "The r²SCAN gap changes by +55 meV when squeezed and by −55 meV when stretched, so dE/d ln V is −2.74 eV and dE/dP is 42.5 meV per GPa.", "The gap stays direct, so the least direct gap has nearly the same slope."]}, "run_times": {"this_property": ["r²SCAN relaxation in a fixed cell, 3 runs (8 atoms, 256 k-points): from 10 s (1 step) to 13 s (2 steps) on 4 vCPUs (AMD EPYC), summing to 35 s.", "r²SCAN single point with band energies, 3 runs (8 atoms, 54 k-points, bands at 26 k-points): 9 to 10 s each on 4 vCPUs (AMD EPYC), summing to 29 s.", "Together these used 4.3 vCPU-minutes."]}}